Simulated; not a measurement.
{"formula": "BaCuZnGa2", "space_group": "I-4m2", "property": "plasma frequency and Fermi velocity", "method": {"name": "r²SCAN", "program": "The DFT code and BoltzTraP2 26.3.1", "known_error": "In our tests on 28 metals, its plasma frequencies missed the measured ones by 13% in the median and were mostly too high, most of all in the magnets Fe and FeSn, at 1.7 and 2.6 times the measured."}, "notes": ["BoltzTraP2 interpolated the bands from 180 irreducible k-points. The sums over the Fermi surface are at 300 K, without spin–orbit coupling. The plasma frequency is Drude's, unscreened. All electrons are taken to have one mean free path λ, which isn't calculated. Correlations that make electrons heavier are left out."], "structure": {"cell": {"a": 4.5, "c": 10.504}, "sites": [["Ba", "2a", 0, 0, 0], ["Cu", "2c", 0, 0.5, 0.25], ["Zn", "2d", 0, 0.5, 0.75], ["Ga", "4e", 0, 0, 0.3668]], "relaxed_in": "r²SCAN", "starting_structure": "a calculated one from the Alexandria database"}, "values": {"plasma_frequency_eV": 4.71, "rms_fermi_velocity_1e5_m_per_s": 5.47, "resistivity_times_mean_free_path_1e-16_ohm_m2": 14.3, "lowest_plasma_frequency_eV": 4.67, "highest_plasma_frequency_eV": 4.78, "resistivity_times_mean_free_path_along_best_axis_1e-16_ohm_m2": 13.3, "resistivity_times_mean_free_path_along_worst_axis_1e-16_ohm_m2": 16.7}, "ground_state": {"method": "r²SCAN", "program": "dft", "energy_above_hull_meV_per_atom": 84, "magnetic_order": "none"}, "notes_on_the_results": {"notes": ["The plasma frequency is 4.67 eV in the ab plane and 4.78 along c, with a root mean square of 4.71. On their own k-mesh, these sums have 0.60 states per eV and atom at the Fermi level.", "The resistivity times λ is 13.3 × 10⁻¹⁶ Ω m² in the ab plane and 16.7 along c, with a harmonic mean of 14.3."]}, "run_times": {"this_property": ["r²SCAN single point with band energies, 3 runs (5 atoms, 400 k-points): from 15 s (bands at 84 k-points) to 37 s (bands at 320 k-points) on 4 vCPUs (AMD EPYC), summing to 73 s.", "BoltzTraP2, band interpolation and Boltzmann transport, 2 runs (5 atoms, 4 bands): 10 s (180 irreducible k-points) and 16 s (84 irreducible k-points) on 4 vCPUs (AMD EPYC).", "Together these used 6.6 vCPU-minutes."]}}